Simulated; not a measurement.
{"material": "Cu(001) on Al₂SiO₅(001) (andalusite structure)", "family": "metal films on oxides and halides", "design": {"metal": "Cu(001)", "substrate": "Al2SiO5(001)"}, "interface": "Cu(001) on Al₂SiO₅(001) (andalusite structure)", "metal_structure": "fcc", "model": "A clean film on a clean face, at 0 K. It is strained to a common cell with at least six of its atoms to a layer, and never to a smaller one or a multiple of that, even where the two lattices match, so it usually meets the face at many different sites. The work of adhesion is the work to part them, or twice the metal's surface energy if that is less. The contact angle follows from it by the Young–Dupré equation.", "method": "r²SCAN+rVV10 with PAW at 450 eV, in the DFT code. The learned potential PET-MAD searched for the face's reconstruction and the film's placing, and DFT relaxed the lowest that it found, with the ceramic's lower half held and the film's outer layers rigid. There is no dipole correction. Each material's crystal and surface energy, and an insulator's band edges, were calculated once beforehand, and aren't among this design's timed runs.", "check_against_measurements": {"summary": "The work of adhesion was compared with published wetting, mostly read at second hand (Harding 1970, Ogino 1973, Li 1992, Gladkikh 2015, and others). Nearly all is of liquid drops, whose works were divided by 0.78, the median ratio of the liquids' measured tensions to the calculated surface energies. On 46 pairs, changes were 0.73 J/m² off, against 0.84 for predicting none, but changes of substrate alone were no better than predicting none, and Fe, Co and Ni on silica came out about 1 J/m² too low. So the least change is supported only for a change of metal. A single contact angle, fitted to all pairs, does better, at 0.60. Pairs that reacted in the laboratory were left out, though some are allowed here, such as Ti on MgO. The angle was not scored, and the height and the barrier are unchecked. Three pairs that were found later, on Y₂O₃ and BaTiO₃, were missed by 0.4 to 0.6 J/m², and leave those figures nearly as they are. Only 16 of the listed crystals were compared, so the rest are unchecked, as are films of Sb, Bi and compounds.", "properties": {"work of adhesion": {"bar": "missed, with an error in a change of 0.73 J/m² where at most 0.45 was allowed, and 73% of signs right where 80% were needed", "least_change_taken_as_resolved": "0.8 J/m²"}}, "failed": {"a work of adhesion's change between two substrates": "an error in a change of 0.68 J/m², against a bar of 0.45 and 0.60 for predicting no change"}}, "work_of_adhesion_J_per_m2": 0.89, "work_to_part_J_per_m2": 0.89, "work_to_part_before_sides_relax_J_per_m2": 1.24, "work_to_part_by_PET_MAD_J_per_m2": 0.63, "given_back_as_sides_relax_J_per_m2": {"film": 0.06, "ceramic": 0.28}, "contact_angle_degrees": 124, "metal_surface_energy_J_per_m2": 2.02, "ceramic_surface_energy_mean_of_both_faces_J_per_m2": 1.87, "first_layer_above_highest_ceramic_atom_angstrom": 1.75, "first_layer_to_nearest_ceramic_atom": {"Cu–Al": {"least_angstrom": 2.41, "mean_angstrom": 3.38, "film_atoms": 10, "film_atoms_near_the_least": 2, "near_means_within_angstrom": 0.35}, "Cu–O": {"least_angstrom": 2.03, "mean_angstrom": 2.77, "film_atoms": 10, "film_atoms_near_the_least": 4, "near_means_within_angstrom": 0.35}, "Cu–Si": {"least_angstrom": 3.38, "mean_angstrom": 3.79, "film_atoms": 10, "film_atoms_near_the_least": 8, "near_means_within_angstrom": 0.35}}, "in_the_top_angstrom_of_a_cell_of_the_bare_face": "2 O and 1 Al", "area_angstrom2": 61.2, "film_principal_strains": [-0.0105, -0.0244], "angle_as_laid_between_film_shortest_in_plane_bond_and_face_shortest_repeat_degrees": 18.7, "k_mesh": [3, 3, 1], "electron_barrier_with_HSE06_edges_eV": 3.6, "ceramic_HSE06_gap_on_its_mesh_eV": 6.85, "barrier_range_over_the_middle_atoms_eV": 0.5, "barrier_definition": "The bulk's HSE06 conduction edge, lined up on the electrostatic potential at the slab's middle atoms, less the slab's r²SCAN+rVV10 Fermi level. The range is the span of those atoms' line-ups. That span is between single sites of a thin, relaxed slab, and isn't the mean's error. In 173 test designs the innermost atoms alone moved the mean by at most about 0.25 eV.", "bulk_HSE06_and_r2SCAN_edges_seconds_on_16_CPUs": 148, "crystals": ["Al₂SiO₅ is indexed in Pnnm, with a = 7.768 Å, b = 7.879 Å, c = 5.551 Å, as DFT relaxed it. It started from the Crystallography Open Database's entry 2101671, which PET-MAD relaxed first."], "structure_relaxed_by_PET_MAD": {"cell_angstrom": [[7.768, 0.0, 0.0], [0.0, 7.879, 0.0], [0.0, 0.0, 29.214]], "elements": ["Al", "O", "O", "Al", "Al", "Si", "Si", "O", "O", "O", "O", "O", "O", "O", "O", "Al", "Al", "O", "O", "Al", "Al", "Si", "Si", "O", "O", "O", "O", "O", "O", "O", "O", "Al", "Al", "O", "O", "Al", "Al", "Si", "Si", "O", "O", "O", "O", "O", "O", "O", "O", "Al", "Al", "O", "O", "Al", "Al", "Si", "Si", "O", "O", "O", "O", "O", "O", "O", "O", "Al", "Cu", "Cu", "Cu", "Cu", "Cu", "Cu", "Cu", "Cu", "Cu", "Cu", "Cu", "Cu", "Cu", "Cu", "Cu", "Cu", "Cu", "Cu", "Cu", "Cu", "Cu", "Cu", "Cu", "Cu", "Cu", "Cu", "Cu", "Cu", "Cu", "Cu", "Cu", "Cu", "Cu", "Cu", "Cu", "Cu", "Cu", "Cu", "Cu", "Cu"], "positions_angstrom": [[3.882, 3.94, 5.781], [5.34, 4.949, 5.5], [2.424, 2.93, 5.5], [4.742, 1.068, 7.112], [3.022, 6.811, 7.112], [5.856, 5.852, 6.768], [1.908, 2.027, 6.769], [4.606, 2.804, 6.947], [3.159, 5.075, 6.948], [4.769, 7.152, 6.786], [2.995, 0.728, 6.786], [7.257, 6.596, 6.926], [0.507, 1.283, 6.926], [2.207, 2.88, 8.186], [5.558, 5.0, 8.186], [3.883, 3.939, 8.313], [7.766, 7.879, 8.181], [5.929, 0.99, 8.385], [1.835, 6.888, 8.385], [1.029, 2.822, 9.602], [6.737, 5.057, 9.601], [1.882, 5.896, 9.686], [5.884, 1.982, 9.685], [0.576, 1.08, 9.642], [7.191, 6.799, 9.642], [0.799, 4.712, 9.605], [6.967, 3.167, 9.603], [3.291, 5.039, 9.689], [4.476, 2.84, 9.689], [1.781, 6.835, 10.994], [5.987, 1.044, 10.994], [0.0, 0.0, 11.006], [3.884, 3.94, 11.097], [5.665, 4.984, 11.109], [2.103, 2.895, 11.109], [4.9, 1.105, 12.464], [2.868, 6.776, 12.465], [5.786, 5.909, 12.434], [1.983, 1.972, 12.436], [4.471, 2.865, 12.466], [3.295, 5.014, 12.468], [4.691, 7.096, 12.486], [3.078, 0.785, 12.49], [7.182, 6.783, 12.423], [0.589, 1.095, 12.424], [2.03, 2.931, 13.767], [5.741, 4.95, 13.764], [3.881, 3.94, 13.894], [7.771, -0.0, 13.8], [6.067, 1.072, 13.885], [1.703, 6.811, 13.889], [0.922, 2.859, 15.157], [6.851, 5.021, 15.15], [2.009, 5.925, 15.247], [5.763, 1.959, 15.241], [0.664, 1.11, 15.176], [7.105, 6.771, 15.174], [0.882, 4.692, 15.337], [6.889, 3.192, 15.339], [3.41, 5.187, 15.187], [4.361, 2.697, 15.184], [1.67, 6.901, 16.532], [6.101, 0.984, 16.525], [7.763, 0.002, 16.401], [12.03, 2.788, 18.225], [9.707, 1.986, 18.224], [7.427, 1.24, 18.445], [12.834, 0.418, 18.181], [11.339, 5.115, 18.224], [8.977, 4.277, 18.285], [6.627, 3.613, 18.293], [10.53, -0.399, 18.173], [8.183, 6.648, 18.43], [13.664, 5.909, 18.225], [13.583, 2.017, 20.098], [11.302, 1.164, 20.012], [9.002, 0.39, 20.106], [6.611, -0.378, 20.104], [12.833, 4.369, 20.067], [10.541, 3.531, 20.067], [8.196, 2.783, 20.123], [12.073, 6.734, 20.014], [9.794, 5.88, 20.094], [7.413, 5.119, 20.12], [12.078, 2.769, 21.933], [9.747, 1.981, 21.933], [7.417, 1.193, 21.933], [12.854, 0.405, 21.933], [11.301, 5.133, 21.933], [8.97, 4.345, 21.933], [6.64, 3.557, 21.933], [10.524, -0.383, 21.933], [8.193, 6.709, 21.933], [13.631, 5.921, 21.933], [13.631, 1.981, 23.714], [11.301, 1.193, 23.714], [8.97, 0.405, 23.714], [6.64, -0.383, 23.714], [12.854, 4.345, 23.714], [10.524, 3.557, 23.714], [8.194, 2.769, 23.714], [12.078, 6.708, 23.714], [9.747, 5.921, 23.714], [7.417, 5.133, 23.714]]}, "structure_relaxed_by_DFT": {"cell_angstrom": [[7.768, 0.0, 0.0], [0.0, 7.879, 0.0], [0.0, 0.0, 29.214]], "elements": ["Al", "O", "O", "Al", "Al", "Si", "Si", "O", "O", "O", "O", "O", "O", "O", "O", "Al", "Al", "O", "O", "Al", "Al", "Si", "Si", "O", "O", "O", "O", "O", "O", "O", "O", "Al", "Al", "O", "O", "Al", "Al", "Si", "Si", "O", "O", "O", "O", "O", "O", "O", "O", "Al", "Al", "O", "O", "Al", "Al", "Si", "Si", "O", "O", "O", "O", "O", "O", "O", "O", "Al", "Cu", "Cu", "Cu", "Cu", "Cu", "Cu", "Cu", "Cu", "Cu", "Cu", "Cu", "Cu", "Cu", "Cu", "Cu", "Cu", "Cu", "Cu", "Cu", "Cu", "Cu", "Cu", "Cu", "Cu", "Cu", "Cu", "Cu", "Cu", "Cu", "Cu", "Cu", "Cu", "Cu", "Cu", "Cu", "Cu", "Cu", "Cu", "Cu", "Cu"], "positions_angstrom": [[3.882, 3.94, 5.781], [5.34, 4.949, 5.5], [2.424, 2.93, 5.5], [4.742, 1.068, 7.112], [3.022, 6.811, 7.112], [5.856, 5.852, 6.768], [1.908, 2.027, 6.769], [4.606, 2.804, 6.947], [3.159, 5.075, 6.948], [4.769, 7.152, 6.786], [2.995, 0.728, 6.786], [7.257, 6.596, 6.926], [0.507, 1.283, 6.926], [2.207, 2.88, 8.186], [5.558, 5.0, 8.186], [3.883, 3.939, 8.313], [7.766, 7.879, 8.181], [5.929, 0.99, 8.385], [1.835, 6.888, 8.385], [1.029, 2.822, 9.602], [6.737, 5.057, 9.601], [1.882, 5.896, 9.686], [5.884, 1.982, 9.685], [0.576, 1.08, 9.642], [7.191, 6.799, 9.642], [0.799, 4.712, 9.605], [6.967, 3.167, 9.603], [3.291, 5.039, 9.689], [4.476, 2.84, 9.689], [1.781, 6.835, 10.994], [5.987, 1.044, 10.994], [0.0, 0.0, 11.006], [3.884, 3.94, 11.097], [5.665, 4.984, 11.109], [2.103, 2.895, 11.109], [4.898, 1.108, 12.465], [2.87, 6.77, 12.466], [5.787, 5.909, 12.438], [1.982, 1.97, 12.437], [4.465, 2.862, 12.455], [3.304, 5.017, 12.455], [4.688, 7.095, 12.482], [3.08, 0.784, 12.483], [7.18, 6.784, 12.414], [0.589, 1.094, 12.414], [2.028, 2.933, 13.761], [5.741, 4.949, 13.765], [3.886, 3.941, 13.887], [7.77, -0.001, 13.798], [6.067, 1.068, 13.866], [1.703, 6.81, 13.87], [0.917, 2.858, 15.147], [6.849, 5.024, 15.158], [2.009, 5.926, 15.23], [5.76, 1.955, 15.224], [0.656, 1.113, 15.158], [7.117, 6.768, 15.159], [0.882, 4.692, 15.335], [6.887, 3.188, 15.326], [3.41, 5.189, 15.161], [4.359, 2.691, 15.159], [1.684, 6.911, 16.506], [6.09, 0.972, 16.498], [7.766, 0.004, 16.392], [12.039, 2.793, 18.216], [9.724, 1.981, 18.222], [7.436, 1.247, 18.43], [12.838, 0.421, 18.161], [11.334, 5.102, 18.213], [8.972, 4.277, 18.27], [6.632, 3.618, 18.268], [10.526, -0.409, 18.153], [8.166, 6.648, 18.421], [13.647, 5.911, 18.216], [13.588, 2.02, 20.078], [11.307, 1.162, 19.997], [9.001, 0.388, 20.095], [6.604, -0.374, 20.092], [12.836, 4.37, 20.054], [10.538, 3.528, 20.054], [8.191, 2.781, 20.113], [12.063, 6.734, 19.996], [9.783, 5.876, 20.075], [7.413, 5.117, 20.112], [12.075, 2.766, 21.92], [9.744, 1.979, 21.92], [7.414, 1.191, 21.92], [12.852, 0.403, 21.92], [11.298, 5.13, 21.92], [8.968, 4.342, 21.92], [6.637, 3.554, 21.92], [10.521, -0.385, 21.92], [8.191, 6.706, 21.92], [13.628, 5.918, 21.92], [13.629, 1.979, 23.701], [11.298, 1.191, 23.701], [8.968, 0.403, 23.701], [6.637, -0.385, 23.701], [12.852, 4.342, 23.701], [10.521, 3.554, 23.701], [8.191, 2.766, 23.701], [12.075, 6.706, 23.701], [9.744, 5.918, 23.701], [7.414, 5.13, 23.701]]}, "run_times": ["search of a film's placings with PET-MAD (104 atoms): 101 s on 16 vCPUs (AMD EPYC).", "r²SCAN+rVV10 relaxation of a slab, 5 runs (40 to 104 atoms): 26 to 160 s each on 16 vCPUs (AMD EPYC, Intel Xeon).", "r²SCAN+rVV10 levels of a slab (104 atoms): 102 s on 16 vCPUs (Intel Xeon)."]}